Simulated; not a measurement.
{"material": "amorphous SiO₂/largely crystalline HfO₂ with an oxide layer of 75% In and 25% Mg", "family": "dipole layers between amorphous silica and largely crystalline hafnia", "design": {"dopant": "Mg", "codopant": "In", "share": 75}, "added_cations_1e14_per_cm2": {"In": 5.44, "Mg": 1.81}, "method": "Learned potentials made this structure. NEP89 quenched the two films, and PET-MAD relaxed them, and then, with every mass set to 25 u, melted the middle of the stack at 5000 K, held it at 3200 K for 4.5 ps, cooled it to 1400 K in 9 ps and then to 100 K, and relaxed it. r²SCAN in our DFT code at 500 eV (PAW, Γ point, dipole correction) then relaxed it for up to 12 steps, towards 0.12 eV/Å. Atoms tagged 0 stayed where the potentials put them, and those tagged 2 moved as one body. The undoped stacks' and crystalline oxides' values were calculated beforehand in our DFT code, with the same PAW files. A threshold shift is the vacuum step of a blank, which is the same stack with a layer of HfO₂, less this stack's.", "check_against_measurements": {"summary": "This method missed its check against measured shifts twice. At first, against the stack with no layer, only three of La, Al, Y, Mg and Sc had the right sign, where four were asked. The blank was brought in after that, and Ti, Ta, Sr and three lanthanides were tried, the last with Y standing in for them in the melt. Differences between layers were then 0.32 V off (root mean square), where 0.25 was allowed and predicting no change gives 0.44. Against the blank, ten of the 11 shifts were too negative, and two of the three measured as positive weren't reproduced. The most negative shift was about twice the largest reported for it, and for the four new elements with negative measured shifts, differences were no better than predicting none. So the check supports a large change's direction, and not its size. Most measured doses are unknown, and two values are inferred from abstracts. The other elements, and the gap, thickness and energy, are unchecked.", "properties": {"threshold shift": {"bar": "missed, with differences between layers 0.32 V off, where 0.25 was allowed and predicting no change gives 0.44, and two of three measured positive shifts not reproduced", "least_change_taken_as_resolved": "0.75 V"}}}, "limits": "There is no silicon channel, gate metal or fixed charge, and the layer was put at the interface by hand. The potentials have no explicit long-range electrostatics. PET-MAD's energies favour large dipoles more than r²SCAN's do, so it probably exaggerates differences between layers. The slab's free faces can set its gap. The melt's height is fixed by an assumed volume for each oxide, which the added thickness mostly repeats.", "zero_of_the_shifts": "The blank only adds HfO₂ to HfO₂, which should shift nothing, yet its vacuum step lies 0.26 ± 0.05 V from that of the stack with no layer, for an unknown cause. So the zero of these shifts is unsure by about that much, and those from the blank were mostly more negative than the measured ones.", "cells": 128, "threshold_shift_V": {"mean": -0.276, "standard_error": 0.065}, "added_thickness_angstrom": {"mean": 2.149, "standard_error": 0.024}, "slab_gap_r2SCAN_plus_HSE06_opening_eV": {"mean": 3.983, "standard_error": 0.038}, "energy_per_cation_from_crystalline_oxide_eV": {"mean": 0.302, "standard_error": 0.031}, "single_cells_shifts_V": [-0.11, -1.34, 0.18, 0.85, -0.54, 1.33, 0.09, -0.67, 0.08, 0.4, -0.3, -0.08, -0.86, -0.4, -0.49, -0.46, -1.2, -0.85, 0.47, 0.7, -0.63, -0.8, -0.19, -1.25, 1.61, 0.05, -0.25, 0.39, -0.45, 0.43, 0.03, -0.56, -1.04, 0.98, 1.07, -1.88, -0.69, -0.92, -0.91, -0.88, 0.4, 1.34, -0.79, -0.12, -0.76, 1.5, -0.52, -0.88, -1.4, 0.15, -0.2, -0.97, -0.62, -0.5, -1.35, 0.65, -0.54, -0.06, 0.89, -0.78, 0.07, -1.15, -1.38, -0.6, -0.63, -0.04, -0.49, -0.62, -0.78, -0.75, 1.1, 0.99, 0.59, -0.09, -0.37, -0.24, -0.09, -0.69, 0.27, -1.05, -0.44, -1.12, -1.06, 0.16, 0.19, -1.23, -0.11, 0.2, -0.89, -1.59, -0.15, -0.72, -0.46, -0.97, -0.6, -0.67, -0.46, 0.36, -1.82, -0.71, -0.56, -0.29, 0.68, -0.33, 0.77, -0.39, 1.63, -0.02, -0.98, -0.06, -0.41, -1.21, 0.45, -0.62, 0.23, -0.96, -0.69, -1.22, 0.42, 0.43, 0.57, 0.72, 0.14, -0.99, -1.04, 0.56, 0.08, -0.61], "report": "Means over 128 cells, each ± its standard error. Of its oxygens, 42% also bind Si and 61% Hf. Its depths have a standard deviation of 1.9 Å.\nMg: effective coordination number 4.2, with Mg–O bonds of 2.02 Å. Of its oxygens, 49% also bind Si and 55% Hf. Its depths have a standard deviation of 2.4 Å.\nAgainst the stack with no layer, Si–O–Si bridges change by −2.4 ± 0.2 a cell, and oxygens on just one Si by +5.0 ± 0.4. Against the blank, whose HfO₂ itself opens about two bridges, they change by −0.4 ± 0.2 and +0.9 ± 0.4.\nThickness added to the stack with no layer: +2.15 ± 0.02 Å. The melt was held 2.25 Å taller, by an assumed 31.0 Å³ for each added cation with its oxygen, so this thickness mostly repeats an input.\nGap of the whole slab: 3.98 ± 0.04 eV, against 5.09 in the blank. It is r²SCAN's mean of 2.91 eV, plus the 1.08 eV that HSE06 adds in 4 of the cells.\nIn r²SCAN the highest filled state lies 95% on O, with 28% in the two unmelted outer layers. In r²SCAN the lowest empty state lies 55% on O, 35% on In, 5% on Hf, with 3% in the two unmelted outer layers. A state's shares are as our DFT code divides it among the atoms, and another division would give other shares.\nEnergy to take in a cation from In₂O₃ (space group 206, relaxed in r²SCAN in VASP) and MgO (space group 225, relaxed in r²SCAN in VASP): +0.30 ± 0.03 eV. It includes what the fast quench leaves in the glass.\nr²SCAN's root mean square force on the melted atoms was 0.16 eV/Å before it relaxed them. The largest force left in a cell has a median of 0.10 eV/Å, and is at most 1.38.", "run_times": ["melt and quench of 2 cells with the learned potential PET-MAD, 64 runs (163 atoms): 2,043 to 5,865 s each on 4 vCPUs (AMD EPYC, Intel Xeon).", "r²SCAN relaxation in our DFT code, 128 runs (163 atoms): 87 to 713 s each on 16 vCPUs (AMD EPYC, Intel Xeon).", "HSE06 single point in our DFT code, 4 runs (163 atoms): 634 to 851 s each on 16 vCPUs (AMD EPYC, Intel Xeon)."]}